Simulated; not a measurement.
{"formula": "MgInVO4", "space_group": "C2/m", "property": "magnetic ground state among collinear orders", "method": {"name": "r²SCAN+U (U = 1 eV on V)", "program": "dft", "known_error": "On oxides and halides with a U in our tests, it told rightly whether a magnet has a net moment or is an antiferromagnet in 158 of 184, missed measured ordered moments by 0.3 μB on average, and gave an order to 10 of 11 that really have none. Its competing phases and elements may have used any of our builds. Put on one zero, their energies agreed within 0.13 meV per atom in nine of ten, but about one magnetic run in fifty ended in another state."}, "notes": ["The moments are spins alone, and a site's is that within a sphere whose radius is about 0.4 of its atom's shortest bond.", "In our tests on oxides, the gap in r²SCAN with a U missed measured ones by 0.5 eV on average, and was about as often too wide as too narrow.", "With a U, an order of the d orbitals can distort a crystal far more than it really does."], "caution": "Some of these results are doubtful; see the notes after them.", "structure": {"cell": {"a": 10.76, "b": 6.043, "c": 6.203, "beta": 125.11}, "sites": [["Mg", "4i", 0.3774, 0, 0.6275], ["In", "2a", 0, 0, 0], ["In", "2c", 0, 0, 0.5], ["V", "4e", 0.25, 0.25, 0], ["O", "4i", 0.2477, 0, 0.7711], ["O", "4i", 0.2498, 0, 0.2227], ["O", "8j", 0.0157, 0.2433, 0.7664]], "relaxed_in": "r²SCAN+U (U = 1 eV on V)", "starting_structure": "a calculated one from the Alexandria database"}, "values": {"magnetic_order": "antiferromagnetic", "kind_of_order_is_decided_in_this_method": true, "net_moment_μB_per_formula_unit": 0.0, "site_moments_μB": {"V": [1.58, -1.58]}, "list_of_orders": [{"order": "the ground state's order (spins opposed in none of the V–V pairs at 3.03 Å, half at 5.38 Å, half at 6.17 Å and all at 6.20 Å)", "energy_meV_per_magnetic_atom": -7.6}, {"order": "spins opposed in all of the V–V pairs at 3.03 Å, none at 5.38 Å, all at 6.17 Å and none at 6.20 Å", "energy_meV_per_magnetic_atom": -6.8}, {"order": "spins opposed in all of the V–V pairs at 3.03 Å, half at 5.38 Å, half at 6.17 Å and all at 6.20 Å", "energy_meV_per_magnetic_atom": -6.7}, {"order": "spins opposed in all of the V–V pairs at 3.03 Å, all at 5.38 Å, none at 6.17 Å and none at 6.20 Å", "energy_meV_per_magnetic_atom": -6.4}, {"order": "parallel spins", "energy_meV_per_magnetic_atom": 0}]}, "ground_state": {"method": "r²SCAN+U", "program": "dft", "energy_above_hull_meV_per_atom": 62}, "notes_on_the_results": {"notes": ["By their coarse meshes of k-points, the list's energies can be several meV off.", "The crystal's structure is within 0.1 Å of space group Imma.", "The crystal's relaxation began in space group Imma with 14 atoms in the primitive cell, and didn't keep that symmetry.", "Spins are parallel out to 3.02 Å, and opposed in half of the V–V pairs at 5.38 Å and in none at 6.04 Å. The spins form alternating (001) layers, 5.1 Å apart.", "This is the lowest state found from nine collinear starts. The list's distances and energies, per V, are from rougher runs with fewer k-points, on the structure relaxed from parallel spins. With the two compared states relaxed and with the full k-points, this state lies 10.7 meV per V below parallel spins. The list leaves out further states, from −3.1 up.", "The electrons with a U may settle in several states, and this is the lowest that a search found in this cell. The orbitals with a U have less symmetry than the starting structure, and the atoms were free to follow."]}}